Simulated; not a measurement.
{"formula": "SrAg2V4O12", "space_group": "P4/nbm", "property": "effective masses", "method": {"name": "r²SCAN without spin–orbit coupling or phonons, as the bare bands' conductivity masses, averaged over each edge's carriers at 300 K", "program": "The DFT code and BoltzTraP2 26.3.1"}, "notes": ["A carrier's mass is the harmonic mean over directions.", "The distance to the next band is the least at one k-point, among the states within 0.1 eV of the edge.", "A density-of-states mass gives the effective density of states at 300 K, and can lie under the conductivity mass where a band isn't parabolic.", "The remaining notes are on the crystal's structure and ground state.", "r²SCAN puts Cu's and Ag's filled d levels too high, so such a compound's gap is typically 0.8 to 1.5 eV too narrow, and can close."], "caution": "Some of these results are doubtful; see the notes after them.", "structure": {"origin_choice": 2, "cell": {"a": 10.543, "c": 4.976}, "sites": [["Ag", "4e", 0, 0, 0], ["Sr", "2a", 0.25, 0.25, 0], ["V", "8l", 0.5332, 0.25, 0.5], ["O", "8m", 0.1336, 0.8664, 0.3458], ["O", "16n", 0.0529, 0.1796, 0.2652]], "relaxed_in": "r²SCAN", "starting_structure": "a calculated one from the Materials Project"}, "values": {"electron_mass_mₑ": 11, "electron_masses_by_direction_mₑ": {"in the ab plane": 14, "along c": 7.8}, "electron_density_of_states_mass_mₑ": 13, "effective_density_of_conduction_states_at_300_K_per_cm3": 1.2e+21, "conduction_bottom_at": "Z", "distance_to_the_next_conduction_band_eV": 0.0, "hole_mass_mₑ": 9.0, "hole_masses_by_direction_mₑ": {"in the ab plane": 9.2, "along c": 8.7}, "hole_density_of_states_mass_mₑ": 7.0, "effective_density_of_valence_states_at_300_K_per_cm3": 4.6e+20, "valence_top_at": "Z", "distance_to_the_next_valence_band_eV": 0.0}, "ground_state": {"method": "r²SCAN", "program": "dft", "energy_above_hull_meV_per_atom": 0, "magnetic_order": "none"}, "notes_on_the_results": {"on_the_method": {"known_error": "We have no test on bands as narrow as its electrons' and holes', whose masses depend strongly on the functional, and whose real carriers often hop as small polarons."}}, "run_times": {"this_property": ["r²SCAN single point with band energies, 5 runs (38 atoms, 24 k-points): from 15 s (bands at 18 k-points) to 70 s (bands at 320 k-points) on 16 vCPUs (AMD EPYC), summing to 3.5 min.", "r²SCAN single point with band energies, 2 runs (38 atoms, 24 k-points): 17 s (bands at 3 k-points) and 18 s (bands at 1 k-point) on 4 vCPUs (AMD EPYC).", "BoltzTraP2, band interpolation and Boltzmann transport (38 atoms, 12 bands, 192 irreducible k-points): 6 s on 4 vCPUs (AMD EPYC).", "Together these used 60 vCPU-minutes."]}}